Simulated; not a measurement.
{"material": "amorphous In₈₁Ge₁₀Mg₉ oxide", "family": "amorphous oxide semiconductors", "design": {"base": "In", "second": "Mg", "second_percent": 9, "third": "Ge", "third_percent": 10, "fourth": null, "fourth_percent": 0}, "nominal_atomic_percent": {"Ge": 3.99, "In": 32.34, "Mg": 3.59, "O": 60.08}, "method": "One cell of this glass, which learned potentials quenched from the melt and DFT then relaxed. One cell's values scatter about the glass's. Springs kept the hot anions from pairing. So fast a quench leaves more disorder than a real glass has, and the composition may really crystallise or unmix. VASP then calculated the cells in r²SCAN+rVV10 at one k-point, without spin. A cell counts as relaxed if no force is over 0.15 eV/Å. A learned potential proposes how the ions follow a strain or a field, and directions in which it slides are pinned. That can leave one cell's modulus a fifth too high. The moduli are Voigt's averages, an upper bound. Neighbours are counted within 1.32 times the cation's usual distance to its three nearest anions, and their means are over the cations. The mean bond length averages each kind of bond's median. The formation energy is from the elements' crystals and molecules, whose runs had their own cutoff and k-meshes, with no correction. The electrons' responses are plain r²SCAN's. The spectrum is of independent electrons on a finer mesh, with the empty bands raised by HSE06's shift. Tauc's line is fitted where α is 30,000 to 200,000 per cm, and no gap is given where it ends well below the cells' lowest transitions. The index is at 633 nm, from ε∞ in a finite field, with that spectrum's dispersion.", "check_against_measurements": {"summary": "Against measurements on dense films and bulk glasses of oxides and oxynitrides, this method's mean error, and its root-mean-square error in a change, were: density 1% low and 5% (45 cases); Young's modulus 18% low and 21% (29 cases); index 1% high and 3% (34 cases); dielectric constant κ 3% low and 37% (76 cases); Tauc gap 13% low and 23% (31 cases, and 1 with no value). Over amorphous materials of all sorts, they were 1% high and 2% for 50 bond lengths, and 1% high and 13% for 53 coordination numbers. No formation energy or thermal conductivity was compared.", "properties": {"density": {"bar": "met", "least_change_taken_as_resolved": "12%"}, "Young's modulus": {"bar": "missed, with an error in a change of 21% (23% among films), against a bar of 11% and 64% for predicting no change", "least_change_taken_as_resolved": "26%"}, "refractive index": {"bar": "missed, with an error in a change of 4.1% among films, against a bar of 3.5% and 19% for predicting no change", "least_change_taken_as_resolved": "7%"}, "dielectric constant κ": {"bar": "missed, with an error in a change of 37% (45% among films), against a bar of 15% and 90% for predicting no change", "least_change_taken_as_resolved": "57%"}, "mean bond length": {"bar": "missed, with an error in a change of 2.7% among films, against a bar of 2% and 22% for predicting no change", "least_change_taken_as_resolved": "4%"}, "mean coordination number": {"bar": "missed, with an error in a change of 13% (15% among films), against a bar of 10% and 69% for predicting no change", "least_change_taken_as_resolved": "17%"}}}, "atoms_in_the_cell": {"Ge": 4, "In": 32, "Mg": 4, "O": 60}, "density_g_per_cm3": 6.304, "youngs_modulus_gpa": 93.385, "mean_coordination": 5.3, "mean_bond_length_angstrom": 2.11, "formation_energy_ev_per_atom": -1.866, "bulk_modulus_gpa": 93.001, "shear_modulus_gpa": 35.038, "failures": [], "structure_from_the_learned_potential": {"cubic_cell_side_angstrom": 10.987, "positions_angstrom": {"Ge": [[10.722, 5.556, 5.292], [3.234, 7.177, 0.335], [10.907, 7.729, 7.684], [10.83, 2.226, 9.846]], "In": [[8.317, 9.422, 5.985], [5.506, 0.328, 2.744], [6.19, 6.276, 9.899], [2.805, 1.12, 0.204], [6.206, 2.64, 10.941], [7.712, 3.121, 3.146], [2.829, 0.8, 4.989], [9.011, 4.315, 7.727], [3.206, 6.447, 6.911], [7.589, 8.732, 2.835], [1.538, 3.833, 3.024], [5.372, 5.816, 2.147], [4.317, 1.054, 8.093], [0.233, 1.291, 2.069], [10.641, 9.828, 3.872], [6.996, 6.14, 5.162], [5.079, 8.833, 4.905], [2.484, 9.738, 2.314], [0.093, 10.968, 7.446], [8.553, 0.129, 0.67], [4.428, 3.731, 4.396], [8.783, 7.891, 10.371], [1.688, 3.531, 6.662], [0.744, 5.643, 9.958], [2.247, 6.844, 3.773], [9.67, 6.077, 2.42], [9.97, 2.015, 5.294], [3.003, 9.225, 8.349], [3.254, 3.954, 9.54], [5.627, 3.942, 7.356], [7.852, 1.215, 8.438], [8.886, 4.316, 10.92]], "Mg": [[0.644, 9.485, 10.434], [6.528, 0.955, 5.602], [6.024, 8.97, 8.0], [5.737, 9.975, 10.778]], "O": [[4.186, 10.796, 1.077], [8.443, 4.472, 1.898], [7.957, 1.914, 4.675], [3.505, 7.618, 5.174], [10.039, 0.905, 9.036], [7.035, 0.627, 10.28], [2.492, 2.975, 4.726], [1.307, 10.751, 0.834], [4.935, 1.676, 4.454], [3.495, 2.924, 7.589], [1.998, 2.437, 1.628], [1.559, 8.0, 7.214], [9.707, 9.652, 10.75], [6.624, 10.224, 4.36], [10.821, 7.453, 9.438], [10.668, 2.794, 3.447], [3.602, 10.711, 6.621], [9.058, 8.496, 4.27], [1.589, 2.33, 9.817], [2.627, 5.529, 10.97], [2.353, 8.309, 10.364], [9.96, 2.115, 0.409], [6.126, 7.32, 3.504], [0.444, 5.614, 3.473], [7.688, 3.216, 9.538], [3.437, 5.076, 3.012], [6.058, 1.947, 7.331], [1.342, 0.188, 3.621], [9.086, 5.709, 4.49], [6.827, 10.028, 1.474], [8.967, 2.329, 7.14], [4.394, 7.752, 8.007], [10.622, 3.98, 6.103], [9.58, 0.033, 2.472], [4.902, 5.054, 8.901], [9.965, 10.865, 5.598], [4.627, 5.11, 5.957], [3.927, 10.212, 3.759], [4.309, 2.212, 10.145], [5.993, 4.689, 0.503], [6.66, 8.019, 6.207], [1.003, 1.527, 6.365], [6.828, 8.365, 9.706], [3.114, 7.687, 2.01], [10.61, 5.4, 0.634], [8.288, 5.932, 9.652], [8.496, 7.446, 1.454], [6.648, 1.879, 1.835], [0.977, 8.438, 3.207], [1.436, 10.422, 8.884], [4.99, 7.184, 0.403], [10.134, 6.372, 6.866], [7.325, 5.024, 6.863], [7.133, 10.581, 7.209], [4.72, 10.286, 9.111], [9.855, 9.106, 7.513], [1.929, 5.079, 8.27], [1.572, 5.652, 5.609], [6.259, 4.582, 3.738], [10.44, 3.912, 9.278]]}}, "structure_relaxed_by_dft": {"cubic_cell_side_angstrom": 10.977, "positions_angstrom": {"Ge": [[10.713, 5.547, 5.279], [3.235, 7.163, 0.337], [10.886, 7.729, 7.676], [10.82, 2.231, 9.84]], "In": [[8.3, 9.416, 5.978], [5.506, 0.331, 2.738], [6.171, 6.279, 9.87], [2.801, 1.096, 0.187], [6.204, 2.639, 10.93], [7.719, 3.134, 3.148], [2.828, 0.795, 4.991], [9.002, 4.318, 7.717], [3.207, 6.432, 6.908], [7.586, 8.741, 2.835], [1.541, 3.827, 3.009], [5.394, 5.82, 2.143], [4.321, 1.044, 8.086], [0.234, 1.277, 2.073], [10.632, 9.809, 3.878], [6.995, 6.149, 5.155], [5.066, 8.845, 4.926], [2.484, 9.722, 2.316], [0.091, 10.964, 7.443], [8.543, 0.154, 0.672], [4.423, 3.731, 4.378], [8.768, 7.893, 10.36], [1.69, 3.525, 6.654], [0.75, 5.656, 9.945], [2.253, 6.828, 3.771], [9.663, 6.089, 2.42], [9.965, 2.01, 5.285], [2.998, 9.212, 8.343], [3.246, 3.938, 9.537], [5.623, 3.936, 7.347], [7.847, 1.215, 8.426], [8.871, 4.339, 10.904]], "Mg": [[0.633, 9.477, 10.426], [6.523, 0.958, 5.594], [6.018, 8.963, 7.998], [5.735, 9.961, 10.773]], "O": [[4.18, 10.779, 1.075], [8.437, 4.484, 1.893], [7.955, 1.91, 4.666], [3.508, 7.606, 5.175], [10.03, 0.904, 9.034], [7.021, 0.634, 10.269], [2.49, 2.97, 4.716], [1.299, 10.731, 0.836], [4.934, 1.677, 4.442], [3.492, 2.907, 7.583], [2.013, 2.41, 1.632], [1.553, 8.006, 7.205], [9.693, 9.651, 10.76], [6.628, 10.215, 4.363], [10.803, 7.462, 9.433], [10.663, 2.791, 3.437], [3.645, 10.672, 6.597], [9.054, 8.468, 4.273], [1.593, 2.336, 9.819], [2.626, 5.514, 10.964], [2.336, 8.284, 10.349], [9.954, 2.118, 0.42], [6.118, 7.329, 3.505], [0.441, 5.602, 3.469], [7.682, 3.221, 9.52], [3.44, 5.068, 2.987], [6.059, 1.942, 7.325], [1.337, 0.176, 3.628], [9.066, 5.684, 4.483], [6.821, 10.035, 1.474], [8.964, 2.329, 7.128], [4.393, 7.729, 8.019], [10.616, 3.969, 6.093], [9.569, 0.016, 2.478], [4.888, 5.038, 8.892], [9.95, 10.851, 5.594], [4.613, 5.092, 5.951], [3.927, 10.206, 3.754], [4.309, 2.198, 10.136], [5.988, 4.685, 0.494], [6.651, 8.011, 6.218], [1.021, 1.514, 6.362], [6.814, 8.37, 9.706], [3.11, 7.681, 2.011], [10.601, 5.425, 0.632], [8.275, 5.942, 9.623], [8.467, 7.44, 1.45], [6.652, 1.888, 1.836], [0.969, 8.414, 3.215], [1.444, 10.429, 8.887], [4.994, 7.183, 0.402], [10.123, 6.37, 6.85], [7.315, 5.023, 6.853], [7.114, 10.574, 7.204], [4.705, 10.271, 9.114], [9.83, 9.107, 7.517], [1.93, 5.076, 8.261], [1.578, 5.643, 5.607], [6.257, 4.585, 3.738], [10.432, 3.916, 9.274]]}}, "run_times": ["melt and quench on the learned potential PET-MAD-S 1.6 (with VASP's single points, to correct its pressure), 6 runs (98 to 100 atoms): 2,883 to 6,604 s each on 16 vCPUs (AMD EPYC, Intel Xeon).", "r²SCAN+rVV10 relaxation in VASP, 6 runs (98 to 100 atoms): 1,052 to 3,835 s each on 16 vCPUs (AMD EPYC).", "r²SCAN response to a field in VASP, 4 runs (98 to 100 atoms): 2,833 to 4,568 s each on 16 vCPUs (AMD EPYC, Intel Xeon).", "r²SCAN+rVV10 force constants in VASP, 4 runs (98 to 100 atoms): 1,567 to 1,921 s each on 16 vCPUs (AMD EPYC, Intel Xeon).", "r²SCAN+rVV10 elastic constants in VASP, 6 runs (98 to 100 atoms): 3,026 to 4,306 s each on 16 vCPUs (AMD EPYC).", "HSE06 levels in VASP, 4 runs (98 to 100 atoms): 226 to 394 s each on 16 vCPUs (AMD EPYC, Intel Xeon).", "r²SCAN optical spectrum in VASP, 4 runs (98 to 100 atoms): 1,314 to 2,282 s each on 16 vCPUs (AMD EPYC, Intel Xeon)."]}